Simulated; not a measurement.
{"formula": "La2ZnAl7", "space_group": "P4mm", "property": "optical response and colour of a metal", "method": {"name": "r²SCAN", "program": "dft", "known_error": "In our tests on 21 metals, its reflectance near 633 nm missed the measured one by 4 percentage points in the median, but by 19 to 28 in copper, TiN and AuAl₂, and in an earlier test by 38 in VN."}, "notes": ["The spectrum is that of independent particles, without local fields or spin–orbit coupling. The free electrons' damping isn't calculated, but taken as 0.1 eV. The transitions between bands are smeared by 0.1 eV, and their lifetimes, which would smooth peaks and dips, are left out.", "A reflectance is a flat surface's at normal incidence, and the colour is that of its mirror reflection in daylight. They and ε are means over polarisations. The film is free-standing and has that mean ε, and the sunlight is AM1.5G. The sphere is far smaller than the wavelength, and a value for a range is a mean over photon energy. The dip is the lowest clear local minimum from 390 to 750 nm, and its place is only rough.", "r²SCAN misplaces the f levels of La, so the transitions from or to them are unreliable.", "The lowest plasmon is taken as the first energy at which ε₁ rises through zero with an ε₂ under 2, or under 5 if that zero is sharp. The strongest peak of energy loss can lie far higher. Over 8 eV ε₁ often grazes zero, so the plasmon can be many eV wide, and another zero could have counted. Its energy hasn't been tested against measurement."], "caution": "The crystal's structure or ground state is in some doubt; see the notes after the results.", "values": {"unscreened_plasma_energy_of_free_electrons_eV": 4.38, "least_unscreened_plasma_energy_over_polarisations_eV": 4.3, "polarisation_of_plasmon_and_onset": "none, as they are those of the mean ε", "lowest_plasmon_eV": 13.49, "interband_onset_eV": null, "reflectance_percent": {"450 nm": 61, "550 nm": 60, "633 nm": 60, "650 nm": 59}, "permittivity_at_633_nm": {"ε1": -0.93, "ε2": 29}, "dip_in_reflectance": {"wavelength_nm": 490, "reflectance_percent": 58}, "interband_ε2": {"0.5 eV": 48, "0.75 eV": 45, "1 eV": 47, "1.25 eV": 36, "1.5 eV": 28, "2 eV": 28, "3 eV": 20, "5 eV": 7.0}, "plasmonic_quality_−ε1/ε2_at_633_nm": 0.03, "colour_CIELAB": {"L*": 82, "a*": 1, "b*": -1, "C*": 1}, "sunlight_absorbed_by_an_opaque_piece_percent": 37, "daylight_through_a_10_nm_film_percent": 16, "width_of_hyperbolic_range_eV": 0.0, "absorption_of_a_small_sphere_in_water_um2_per_um3": {"400 to 700 nm": 11, "700 to 1350 nm": 4.4}, "mean_interband_ε2_from_800_to_2500_nm": 41}, "structure": {"cell": {"a": 4.35, "c": 10.987}, "sites": [["La", "1a", 0, 0, 0], ["La", "1b", 0.5, 0.5, 0.499], ["Zn", "1a", 0, 0, 0.382], ["Al", "1a", 0, 0, 0.6077], ["Al", "1b", 0.5, 0.5, 0.1168], ["Al", "1b", 0.5, 0.5, 0.884], ["Al", "2c", 0.5, 0, 0.2554], ["Al", "2c", 0.5, 0, 0.7468]], "relaxed_in": "r²SCAN", "starting_structure": "a guess, made by putting other elements into another crystal's structure, and relaxing or resizing it with learned potentials"}, "ground_state": {"method": "r²SCAN", "program": "dft", "energy_above_hull_meV_per_atom": 3, "magnetic_order": "none"}, "notes_on_the_results": {"notes": ["The free electrons' plasma energy is 4.38 eV (4.4 across c and 4.3 along c). The mean ε₁ first rises through zero at 1.66 eV, but with an ε₂ of 27 that is too damped to count as a plasmon. The lowest zero that is sharp, or has little loss, is the plasmon at 13.49 eV.", "The mean ε₂ of the transitions between bands is already over 1 at 0.3 eV, the lowest energy that is looked at, so no onset is given. A clear window, in which it stays under 1 just above the plasmon, is looked for only where the plasmon lies under 5 eV.", "At 633 nm, by axis, ε is −1.6 + 29i across c and 0.34 + 27i along c. Depending on the polarisation, it reflects 61% across c and 58% along c, a contrast of 2 points by the unrounded values.", "The absorption of a small sphere of it in water has no strong, clear peak between 0.5 and 5 eV, but rises to 65 μm² per μm³ by 5 eV. The sphere's plasmon needs ε₁ near −3.5 and a small ε₂.", "From 1.41 eV to 1.99 eV, ε₁ is negative for one polarisation and positive for another, and that is the widest of several such stretches. But to count as hyperbolic it has to be larger in size than ε₂ in both, and no such range is 0.05 eV wide. Within that stretch it comes nearest at 1.54 eV, where ε is −5.1 + 29i across c and 4.3 + 25i along c.", "The remaining notes are on the crystal's structure and ground state.", "Learned potentials relaxed some other structures of this formula and put them higher, and DFT didn't calculate them, so one may still be lower."]}, "run_times": {"this_property": ["r²SCAN single point with independent-particle optics (10 atoms, 294 k-points, 84 empty bands, k·p interpolation between the k-points): 17 min on 4 vCPUs (AMD EPYC)."]}}